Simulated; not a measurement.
{"formula": "C12H8O2S", "space_group": "P2_1", "property": "Bader charges", "method": {"name": "r²SCAN+rVV10, with Bader's analysis of the density", "program": "our DFT code", "known_error": "In our tests on over 100 crystals, our DFT code's and VASP's mean charges of an element differed by 0.01 e in the median, and by about 0.3 e at most, in perchlorates, where our DFT code's match a calculation with all the electrons."}, "notes": ["Sites are numbered by element in the order of the structure's list, and are given only where an element's atoms differ by 0.05 e or more.", "A Bader charge is not an oxidation state: in a salt it's usually smaller, and in an alloy it also counts how the atoms share the space.", "Our own script averages the atoms' charges, and gives any maximum of the density on a bond between two like atoms of a non-metal or metalloid to those atoms.", "The remaining notes are on the crystal's structure and ground state.", "In a crystal of molecules, the gap in r²SCAN+rVV10 was typically 35 to 45% narrower than by G₀W₀ in our tests."], "structure": {"cell": {"a": 6.054, "b": 7.053, "c": 11.191, "beta": 91.05}, "sites": [["C", "2a", 0.0499, 0, 0.2009], ["C", "2a", 0.0764, 0.1322, 0.4752], ["C", "2a", 0.1272, 0.6877, 0.1337], ["C", "2a", 0.0833, 0.1971, 0.2476], ["C", "2a", 0.0873, 0.1726, 0.9145], ["C", "2a", 0.162, 0.4851, 0.8471], ["C", "2a", 0.1703, 0.2164, 0.3724], ["C", "2a", 0.1982, 0.8515, 0.1921], ["C", "2a", 0.1975, 0.1682, 0.5768], ["C", "2a", 0.2351, 0.3224, 0.906], ["C", "2a", 0.2738, 0.6672, 0.8302], ["C", "2a", 0.3609, 0.3144, 0.3987], ["H", "2a", 0.0745, 0.5499, 0.5262], ["H", "2a", 0.1652, 0.1219, 0.6668], ["H", "2a", 0.1387, 0.0429, 0.9588], ["H", "2a", 0.2415, 0.5704, 0.1241], ["H", "2a", 0.1926, 0.2734, 0.1877], ["H", "2a", 0.3647, 0.8638, 0.228], ["H", "2a", 0.3989, 0.314, 0.9464], ["H", "2a", 0.4671, 0.3876, 0.3376], ["O", "2a", 0.1357, 0.7838, 0.7676], ["O", "2a", 0.455, 0.7191, 0.8641], ["S", "2a", 0.4259, 0.3036, 0.5475]], "relaxed_in": "r²SCAN+rVV10", "starting_structure": "a measured one from the Crystallography Open Database"}, "values": {"mean_charges_e": {"C": 0.11, "H": 0.09, "O": -1.17, "S": 0.27}, "charges_of_unlike_sites_e": {"C1": -0.04, "C2": 0.0, "C3": -0.04, "C4": 0.43, "C5": -0.03, "C6": -0.04, "C7": 0.02, "C8": 0.0, "C9": -0.28, "C10": -0.03, "C11": 1.6, "C12": -0.28, "H1": 0.09, "H2": 0.12, "H3": 0.08, "H4": 0.06, "H5": 0.1, "H6": 0.07, "H7": 0.11, "H8": 0.12, "O1": -1.1, "O2": -1.25}, "mean_basin_volumes_Å3": {"C": 10.5, "H": 6.2, "O": 16.9, "S": 26.2}}, "ground_state": {"method": "r²SCAN+rVV10", "program": "our DFT code", "energy_above_hull_meV_per_atom": 215, "magnetic_order": "none"}, "notes_on_the_results": {"notes": ["The remaining notes are on the crystal's structure and ground state.", "Its volume ends 6% smaller than in the measured structure from which it began. The calculation leaves out thermal and zero-point expansion."]}, "run_times": {"this_property": ["Our DFT code, r²SCAN+rVV10 single point with Bader charges (46 atoms, 80 k-points): 30 s on 16 vCPUs (AMD EPYC)."]}}